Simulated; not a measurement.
{"formula": "Ca3CdBr6Cl2", "space_group": "C2/m", "property": "effective masses", "method": {"name": "r²SCAN+rVV10 without spin–orbit coupling or phonons, as the bare bands' conductivity masses, averaged over each edge's carriers at 300 K", "program": "The DFT code and BoltzTraP2 26.3.1", "known_error": "We have no test on bands as narrow as its holes', whose masses depend strongly on the functional, and whose real carriers often hop as small polarons, while in our tests the electrons' masses of 12 semiconductors were 8% off HSE06's."}, "notes": ["A carrier's mass is the harmonic mean over directions.", "The distance to the next band is the least at one k-point, among the states within 0.1 eV of the edge.", "The remaining notes are on the crystal's structure and ground state.", "The gap of a halide in r²SCAN+rVV10 is typically 25 to 35% too narrow, by our tests."], "values": {"electron_mass_mₑ": 0.53, "electron_masses_by_direction_mₑ": {"along b": 0.41, "normal to the bc plane": 0.45, "along c": 0.99}, "electron_density_of_states_mass_mₑ": 0.54, "effective_density_of_conduction_states_at_300_K_per_cm3": 1e+19, "conduction_bottom_at": "Γ", "distance_to_the_next_conduction_band_eV": 1.41, "hole_mass_mₑ": 3.7, "hole_masses_by_direction_mₑ": {"at 14° from the normal to the ab plane": 1.9, "along b": 6.1, "at 14° from a": 9.8}, "hole_density_of_states_mass_mₑ": 5.0, "effective_density_of_valence_states_at_300_K_per_cm3": 2.8e+20, "valence_top_at": "Γ", "distance_to_the_next_valence_band_eV": 0.0}, "structure": {"cell": {"a": 13.977, "b": 8.19, "c": 6.286, "beta": 93.83}, "sites": [["Ca", "2a", 0, 0, 0], ["Ca", "4f", 0.25, 0.25, 0.5], ["Cd", "2d", 0, 0.5, 0.5], ["Br", "4i", 0.3454, 0, 0.7499], ["Br", "8j", 0.087, 0.2551, 0.7558], ["Cl", "4i", 0.1667, 0, 0.2605]], "relaxed_in": "r²SCAN+rVV10", "starting_structure": "a calculated one from the Alexandria database"}, "ground_state": {"method": "r²SCAN+rVV10", "program": "dft", "energy_above_hull_meV_per_atom": 25, "magnetic_order": "none"}, "run_times": {"this_property": ["r²SCAN+rVV10 single point with band energies, 6 runs (12 atoms, 30 k-points): from 9 s (bands at 48 k-points) to 23 s (bands at 320 k-points) on 16 vCPUs, summing to 99 s.", "BoltzTraP2, band interpolation and Boltzmann transport (12 atoms, 7 bands, 597 irreducible k-points): 25 s on 4 vCPUs (AMD EPYC).", "Together these used 28 vCPU-minutes."]}}